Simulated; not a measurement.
{"material": "amorphous SiO₂/largely crystalline HfO₂ with an oxide layer of 75% Nb and 25% Mg", "family": "dipole layers between amorphous silica and largely crystalline hafnia", "design": {"dopant": "Mg", "codopant": "Nb", "share": 75}, "added_cations_1e14_per_cm2": {"Mg": 1.81, "Nb": 5.44}, "method": "Learned potentials made this structure. NEP89 quenched the two films, and PET-MAD relaxed them, and then, with every mass set to 25 u, melted the middle of the stack at 5000 K, held it at 3200 K for 4.5 ps, cooled it to 1400 K in 9 ps and then to 100 K, and relaxed it. r²SCAN at 500 eV (PAW, Γ point, dipole correction) then relaxed it for up to 12 steps, towards 0.12 eV/Å. Atoms tagged 0 stayed where the potentials put them, and those tagged 2 moved as one body. The undoped stacks' and crystalline oxides' values were calculated beforehand in the DFT code, with the same PAW files. A threshold shift is the vacuum step of a blank, which is the same stack with a layer of HfO₂, less this stack's.", "check_against_measurements": "This method missed its check: for six elements, differences between mean shifts were 0.32 V off, where 0.25 was allowed and predicting no change gives 0.44. That supports a large change's direction, and not its size. The other quantities are unchecked. No measured shift was compared for Nb.", "limits": "There is no silicon channel, gate metal or fixed charge, and the layer was put at the interface by hand. The potentials have no explicit long-range electrostatics. PET-MAD's energies favour large dipoles more than r²SCAN's do, so it probably exaggerates differences between layers. The slab's free faces can set its gap. The melt's height is fixed by an assumed volume for each oxide, which the added thickness mostly repeats.", "note": "This is one small glass. Its step scatters from glass to glass by 0.6 to 1.2 V, depending on the layer, so only the mean of many is a prediction. A state's shares are as the DFT code divides it among the atoms, and another division would give other shares.", "zero_of_the_shifts": "The blank only adds HfO₂ to HfO₂, which should shift nothing, yet its vacuum step lies 0.26 ± 0.05 V from that of the stack with no layer, for an unknown cause. So the zero of these shifts is unsure by about that much, and those from the blank were mostly more negative than the measured ones. This layer's mean shift is negative from the blank and positive from the stack with no layer, so the calculation doesn't show which way it moves a threshold.", "threshold_shift_of_all_cells_V": {"mean": -0.23, "standard_error": 0.07, "cells": 128, "mean_from_the_stack_with_no_layer": 0.035}, "r2SCAN": {"vacuum_step_hafnia_less_silica_eV": -0.855, "slab_gap_eV": 3.22, "highest_filled_state_shares": {"Si": 0.0, "O": 0.95, "Hf": 0.05, "Nb": 0.0, "Mg": 0.0}, "lowest_empty_state_shares": {"Si": 0.0, "O": 0.32, "Hf": 0.05, "Nb": 0.63, "Mg": 0.0}, "threshold_shift_V": -1.227, "largest_force_left_eV_per_angstrom": 0.117, "dopants": {"Mg": {"effective_coordination_number": 5.17, "oxygen_bond_angstrom": 2.085, "share_of_its_oxygens_on_Si": 0.42, "share_of_its_oxygens_on_Hf": 0.67}, "Nb": {"effective_coordination_number": 5.06, "oxygen_bond_angstrom": 1.946, "share_of_its_oxygens_on_Si": 0.21, "share_of_its_oxygens_on_Hf": 0.57}}, "Si_O_Si_bridges": 44, "oxygens_on_one_Si": 8, "O_O_bonds": 0}, "structure_from_the_learned_potentials": {"cell_angstrom": [10.5, 10.5, 29.0], "elements": "Si Si Si O O Si O Si O O O O O Si O Si O Si O O O Si O O Si O O O O O Si Si Si O Si Si O Si O O O O Si O Si O O O O O Si Si O O O Si Si O O O Si O O Si O O O O O O O O Hf O O O Hf O O O O O O O O O O O Hf Hf O O O O Hf O Hf Hf Hf Hf Hf O O O O Hf O Hf O Hf Hf O O O O Hf O O Hf O Hf Hf Hf O O Hf Hf O Hf Hf O O O O Hf O O O O O O O O O O O Nb Nb O Mg Nb Nb Mg O O O O O Nb O O O O O O O O Nb O", "tags": "1000001001111010101000100000111111001100000110100011111111101111011010001222122122122221111112211121212112121222112111222112211122122121112212211111111111111111111111111", "positions_angstrom": [[2.73, 5.663, 11.151], [4.351, 6.326, 8.632], [2.448, 8.462, 7.783], [2.838, 4.144, 5.943], [7.627, 9.33, 5.085], [5.653, 1.527, 7.532], [5.081, 0.833, 8.858], [7.677, 0.293, 5.779], [6.146, 0.677, 6.213], [8.427, 2.303, 14.019], [8.041, 6.546, 18.286], [3.826, 6.364, 10.191], [8.11, 10.114, 14.358], [7.079, 5.138, 5.885], [5.852, 6.807, 15.096], [1.261, 4.443, 6.192], [10.441, 3.228, 9.87], [0.442, 7.311, 6.133], [4.346, 9.691, 10.732], [1.574, 8.473, 6.399], [0.241, 3.421, 5.391], [9.214, 2.897, 5.708], [0.268, 5.873, 9.743], [8.537, 1.519, 5.049], [8.112, 7.9, 5.715], [5.745, 7.101, 8.473], [7.882, 7.853, 7.336], [10.353, 6.924, 7.584], [8.534, 2.588, 11.438], [1.04, 1.488, 15.582], [0.163, 7.353, 9.117], [7.874, 1.072, 14.957], [0.029, 7.261, 11.762], [9.983, 8.056, 10.416], [7.291, 6.694, 8.325], [4.309, 4.074, 6.621], [4.74, 0.299, 13.172], [5.288, 1.714, 13.709], [3.362, 9.729, 8.131], [4.557, 2.524, 6.934], [8.149, 4.062, 5.324], [8.451, 0.153, 7.197], [8.473, 1.536, 8.066], [10.231, 9.681, 15.659], [3.822, 0.051, 9.446], [7.405, 5.312, 7.477], [1.466, 8.306, 9.046], [3.285, 7.091, 7.697], [7.002, 2.208, 8.135], [9.685, 7.836, 5.281], [3.877, 9.747, 12.298], [7.715, 3.0, 12.735], [7.771, 6.502, 9.884], [1.669, 6.77, 11.777], [0.301, 1.14, 11.414], [1.902, 1.106, 11.422], [9.726, 1.996, 10.589], [9.083, 1.061, 9.462], [2.459, 2.448, 12.12], [4.376, 4.826, 8.056], [2.864, 3.478, 13.272], [7.972, 7.694, 13.079], [2.187, 4.413, 10.289], [0.839, 4.426, 9.387], [0.984, 4.418, 7.812], [2.599, 1.008, 9.947], [2.342, 10.282, 12.228], [9.368, 2.627, 7.306], [4.905, 9.969, 18.429], [7.318, 6.586, 5.151], [1.026, 5.926, 5.555], [5.529, 4.662, 5.696], [1.211, 9.856, 19.914], [3.771, 6.45, 22.129], [6.258, 1.204, 23.888], [3.771, 9.949, 22.131], [6.766, 3.029, 19.869], [6.301, 6.45, 21.931], [1.054, 6.446, 21.952], [3.027, 6.17, 18.005], [6.258, 4.701, 23.885], [3.459, 1.196, 23.949], [0.444, 4.776, 16.739], [8.698, 8.198, 23.951], [1.013, 4.696, 23.908], [6.258, 8.206, 23.881], [9.028, 2.943, 22.137], [8.319, 1.454, 16.456], [6.512, 9.939, 19.788], [3.859, 8.076, 18.537], [5.17, 8.101, 20.238], [0.036, 4.438, 19.961], [5.692, 4.602, 16.627], [6.3, 9.957, 21.927], [2.31, 6.447, 23.532], [5.784, 6.356, 12.197], [9.206, 8.316, 18.657], [9.407, 4.919, 18.337], [10.146, 1.195, 22.432], [9.12, 1.151, 18.388], [7.551, 9.948, 23.516], [2.894, 0.748, 17.315], [1.055, 9.948, 21.951], [3.096, 3.206, 19.107], [3.07, 3.623, 16.65], [2.31, 2.945, 23.531], [7.684, 8.234, 20.09], [10.143, 4.694, 22.434], [10.476, 6.835, 18.02], [7.551, 6.448, 23.518], [2.31, 9.947, 23.532], [9.028, 9.946, 22.135], [10.266, 8.458, 20.31], [10.386, 1.224, 20.236], [6.303, 2.946, 21.929], [1.216, 2.8, 19.81], [0.4, 2.5, 17.958], [5.176, 1.183, 20.322], [7.551, 2.944, 23.518], [3.458, 8.197, 23.948], [4.889, 4.699, 22.412], [4.494, 6.585, 13.76], [6.634, 6.486, 19.889], [1.055, 2.941, 21.949], [3.774, 2.948, 22.133], [1.467, 6.667, 16.606], [4.295, 4.615, 18.105], [1.672, 3.809, 14.286], [4.888, 8.201, 22.41], [4.891, 1.199, 22.412], [7.687, 1.191, 19.924], [1.014, 8.198, 23.909], [8.697, 4.694, 23.949], [8.178, 7.644, 15.912], [10.144, 8.197, 22.434], [7.802, 4.802, 20.041], [7.967, 9.906, 18.243], [0.089, 10.025, 18.191], [1.015, 1.199, 23.909], [8.701, 1.194, 23.95], [5.221, 4.727, 20.018], [9.028, 6.447, 22.139], [3.457, 4.699, 23.947], [2.499, 0.986, 19.939], [6.225, 1.506, 15.047], [3.836, 8.281, 12.97], [7.64, 6.304, 11.902], [6.914, 6.193, 16.554], [4.139, 2.823, 14.038], [6.99, 3.059, 16.696], [1.48, 10.196, 16.195], [3.968, 1.326, 18.714], [1.794, 7.979, 13.835], [2.274, 8.538, 17.181], [2.328, 9.635, 14.769], [8.17, 4.827, 16.432], [3.374, 4.946, 12.545], [9.618, 5.988, 12.068], [9.21, 8.441, 14.572], [0.26, 7.294, 15.146], [2.592, 8.51, 19.886], [7.587, 4.591, 12.818], [5.562, 6.689, 18.071], [5.493, 2.602, 18.211], [0.039, 8.382, 12.93], [2.842, 6.584, 14.925], [8.257, 3.086, 18.369], [1.397, 3.232, 16.148], [6.23, 2.354, 12.567]]}, "structure_after_r2SCAN": {"cell_angstrom": [10.5, 10.5, 29.0], "elements": "Si Si Si O O Si O Si O O O O O Si O Si O Si O O O Si O O Si O O O O O Si Si Si O Si Si O Si O O O O Si O Si O O O O O Si Si O O O Si Si O O O Si O O Si O O O O O O O O Hf O O O Hf O O O O O O O O O O O Hf Hf O O O O Hf O Hf Hf Hf Hf Hf O O O O Hf O Hf O Hf Hf O O O O Hf O O Hf O Hf Hf Hf O O Hf Hf O Hf Hf O O O O Hf O O O O O O O O O O O Nb Nb O Mg Nb Nb Mg O O O O O Nb O O O O O O O O Nb O", "tags": "1000001001111010101000100000111111001100000110100011111111101111011010001222122122122221111112211121212112121222112111222112211122122121112212211111111111111111111111111", "positions_angstrom": [[2.786, 5.652, 11.147], [4.351, 6.326, 8.632], [2.448, 8.462, 7.783], [2.838, 4.144, 5.943], [7.627, 9.33, 5.085], [5.653, 1.527, 7.532], [5.089, 0.827, 8.854], [7.677, 0.293, 5.779], [6.146, 0.677, 6.213], [8.519, 2.342, 14.033], [8.14, 6.588, 18.29], [3.868, 6.376, 10.197], [8.24, 10.148, 14.347], [7.079, 5.138, 5.885], [5.932, 6.809, 15.09], [1.261, 4.443, 6.192], [10.587, 3.128, 9.844], [0.442, 7.311, 6.133], [4.364, 9.658, 10.708], [1.574, 8.473, 6.399], [0.241, 3.421, 5.391], [9.214, 2.897, 5.708], [0.259, 5.826, 9.747], [8.537, 1.519, 5.049], [8.112, 7.9, 5.715], [5.745, 7.101, 8.473], [7.882, 7.853, 7.336], [10.353, 6.924, 7.584], [8.674, 2.715, 11.46], [1.153, 1.497, 15.56], [0.175, 7.312, 9.127], [7.969, 1.101, 14.956], [0.086, 7.245, 11.78], [10.016, 8.022, 10.435], [7.291, 6.694, 8.325], [4.309, 4.074, 6.621], [4.853, 0.291, 13.109], [5.396, 1.704, 13.661], [3.362, 9.729, 8.131], [4.557, 2.524, 6.934], [8.149, 4.062, 5.324], [8.451, 0.153, 7.197], [8.473, 1.536, 8.066], [10.313, 9.695, 15.676], [3.836, 0.042, 9.447], [7.405, 5.312, 7.477], [1.475, 8.273, 9.047], [3.285, 7.091, 7.697], [7.002, 2.208, 8.135], [9.685, 7.836, 5.281], [3.94, 9.744, 12.285], [7.815, 3.057, 12.754], [7.802, 6.51, 9.871], [1.717, 6.743, 11.768], [0.319, 1.062, 11.41], [1.923, 1.098, 11.44], [9.777, 1.978, 10.598], [9.049, 1.084, 9.485], [2.418, 2.47, 12.129], [4.376, 4.826, 8.056], [2.926, 3.473, 13.267], [8.047, 7.738, 13.046], [2.248, 4.425, 10.259], [0.887, 4.402, 9.386], [0.984, 4.418, 7.812], [2.629, 1.002, 9.97], [2.414, 10.302, 12.261], [9.368, 2.627, 7.306], [5.01, 10.001, 18.427], [7.318, 6.586, 5.151], [1.026, 5.926, 5.555], [5.529, 4.662, 5.696], [1.313, 9.887, 19.922], [3.874, 6.481, 22.132], [6.361, 1.235, 23.891], [3.874, 9.98, 22.134], [6.883, 3.072, 19.879], [6.403, 6.481, 21.935], [1.156, 6.477, 21.956], [3.135, 6.19, 18.0], [6.36, 4.732, 23.889], [3.561, 1.227, 23.952], [0.58, 4.763, 16.783], [8.801, 8.229, 23.955], [1.115, 4.728, 23.912], [6.361, 8.237, 23.885], [9.13, 2.974, 22.14], [8.4, 1.475, 16.46], [6.613, 9.972, 19.789], [3.96, 8.114, 18.527], [5.268, 8.129, 20.236], [0.148, 4.454, 19.94], [5.814, 4.626, 16.647], [6.403, 9.988, 21.931], [2.412, 6.478, 23.535], [5.849, 6.366, 12.184], [9.307, 8.35, 18.662], [9.507, 4.972, 18.344], [10.248, 1.226, 22.435], [9.228, 1.181, 18.4], [7.654, 9.979, 23.519], [2.987, 0.769, 17.329], [1.157, 9.979, 21.954], [3.21, 3.24, 19.139], [3.218, 3.6, 16.667], [2.412, 2.976, 23.535], [7.788, 8.27, 20.095], [10.245, 4.726, 22.437], [10.575, 6.86, 18.02], [7.653, 6.479, 23.522], [2.412, 9.978, 23.536], [9.13, 9.977, 22.138], [10.372, 8.488, 20.304], [10.485, 1.246, 20.241], [6.405, 2.977, 21.932], [1.325, 2.823, 19.82], [0.546, 2.461, 17.965], [5.276, 1.199, 20.322], [7.653, 2.975, 23.521], [3.561, 8.228, 23.951], [4.992, 4.73, 22.416], [4.579, 6.59, 13.756], [6.732, 6.528, 19.89], [1.158, 2.972, 21.953], [3.876, 2.979, 22.136], [1.571, 6.664, 16.624], [4.394, 4.629, 18.107], [1.792, 3.836, 14.333], [4.991, 8.232, 22.413], [4.993, 1.23, 22.415], [7.789, 1.227, 19.926], [1.117, 8.23, 23.912], [8.799, 4.725, 23.953], [8.258, 7.663, 15.892], [10.246, 8.228, 22.437], [7.913, 4.845, 20.043], [8.072, 9.939, 18.249], [0.212, 10.047, 18.186], [1.117, 1.23, 23.912], [8.803, 1.225, 23.954], [5.337, 4.762, 20.007], [9.131, 6.478, 22.143], [3.56, 4.73, 23.95], [2.607, 1.017, 19.948], [6.312, 1.483, 15.009], [3.902, 8.284, 12.968], [7.706, 6.329, 11.905], [7.008, 6.229, 16.556], [4.223, 2.792, 13.973], [7.12, 3.1, 16.722], [1.569, 10.208, 16.211], [4.068, 1.355, 18.721], [1.876, 7.969, 13.863], [2.386, 8.543, 17.174], [2.412, 9.626, 14.789], [8.289, 4.874, 16.447], [3.436, 4.929, 12.529], [9.674, 5.974, 12.1], [9.304, 8.468, 14.568], [0.355, 7.321, 15.171], [2.702, 8.556, 19.876], [7.633, 4.638, 12.888], [5.674, 6.751, 18.052], [5.606, 2.626, 18.219], [0.132, 8.376, 12.941], [2.935, 6.575, 14.923], [8.383, 3.116, 18.378], [1.529, 3.212, 16.184], [6.356, 2.358, 12.544]]}, "run_times": ["melt and quench of 2 cells with the learned potential PET-MAD, 64 runs (169 atoms): 3,470 to 7,090 s each on 4 vCPUs (AMD EPYC, Intel Xeon).", "r²SCAN relaxation, 128 runs (169 atoms): 114 to 1,054 s each on 16 vCPUs (AMD EPYC, Intel Xeon).", "HSE06 single point, 4 runs (169 atoms): 475 to 845 s each on 16 vCPUs (AMD EPYC, Intel Xeon)."]}